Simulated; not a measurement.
{"subject": "Segregation of N as an interstitial to the Σ5 (310)[001] symmetric tilt boundary of NiSi2 (fluorite)", "series": ["Guests as interstitials at the Σ5 (310)[001] symmetric tilt boundary of NiSi2 (fluorite), in which the guest changes", "N as an interstitial at the grain boundaries of NiSi2 (fluorite), in which the boundary changes"], "method": "Plane-wave PAW r²SCAN, at a cutoff of 510 eV, with no spin–orbit coupling, zero-point energy or entropy. The periodic cell has 168 sites and one guest for every 0.92 nm² of the boundary, 10.1 Å from its images. Its size is fixed, and its second boundary, whose atoms are held, is 12.3 Å away. The learned potential PET-MAD proposed forms at the boundary from 66 starts. r²SCAN relaxed 7 of those forms, mostly the likeliest to be lowest. The perfect crystal, in a cell of 96 sites, was searched likewise. The potential also started the guest on the host's sites, with that atom pushed into a hole or onto the face, and in further holes. Forms that DFT found lower from those are included. Throughout, the perfect crystal included, the guest is an added atom. It may prefer another sort of site, which isn't compared here. A guest beside a vacancy wasn't tried, and a large one may lie lower there. Relaxations ran to 0.015 eV/Å, looser than the program's default, on 4 k-points with a Gaussian smearing of 0.25 eV. Each energy is a single point on 28 k-points, at a smearing of 0.15 eV, with a search for lower electronic states, extrapolated to no smearing. In those the program solves a few k-points and interpolates to the rest, which isn't its default, and the search's trials take a coarser mesh. The other cells' meshes are about as dense. The other methods are such single points on r²SCAN's lowest structures, scaled to their own volume of NiSi2: PBEsol (480 eV, lengths × 1.0007) and RPBE (480 eV, lengths × 1.0174). Neighbours are an element's atoms up to 1.25 times as far as its nearest. A segregation energy is a form's energy less that of the guest's lowest form in the perfect crystal, so a negative one means that the boundary binds it. Whether the guest would dissolve or precipitate isn't tested.", "known_errors": "In our tests on 6 cases in conducting compounds, twice the area moved the lowest segregation energy by 0.03 eV on average (3% of the mean size, and at most 0.05 eV), and the change in the work of separation by 0.02 eV on average (2% of the mean size, and at most 0.03 eV). Harder searches on other potentials found a form over 0.05 eV lower, in the bulk or at the boundary, in 1 of 20 random cases, and on the faces in 1 of 20. The wider cells were of NiAl, RuAl and TiN, the searches were in those, ZrN and TaN, and neither had a silicide or an antisite. An added guest in a conducting compound has many forms. ", "lab_check": "Too few measurements could be compared to pass or fail our segregation energies in conducting compounds. Against the only one, a loosely measured free energy in NiAl, r²SCAN bound the guest too strongly, by 438% of the measured size.", "clean_boundary": {"method": "r²SCAN", "crystal": "fluorite", "sigma": 5, "disorientation_deg": 36.87, "energy_J_m2": 0.841, "excess_volume_A": 0.36, "roomiest_hole_radius_A": 2.58, "roomiest_hole_radius_in_the_bulk_A": 2.33, "repeat_in_coincidence_cells": 1, "found_by": "A search of 4,698 trials on interatomic potentials, ranked by the learned PET-MAD, varied the grains' slide, the boundary's number of atoms and its repeat, at the crystal's composition. r²SCAN relaxed the lowest candidates, and this is the lowest of those that ended soundly, or the simplest that ties with it."}, "in_the_perfect_crystal": [{"form": "interstitial", "r²SCAN": {"nearest_site_of_the_clean_cell_A": 1.4, "guest_to_neighbours_A": {"Si": [1.67, 1.67], "Ni": [1.85]}, "guest_Voronoi_volume_A3": 11.2, "largest_move_of_the_host_A": 0.4, "guest_Bader_charge_e": -2.08}}, {"form": "interstitial", "r²SCAN": {"nearest_site_of_the_clean_cell_A": 1.32, "guest_to_neighbours_A": {"Si": [1.72, 1.78, 1.92], "Ni": [1.91]}, "guest_Voronoi_volume_A3": 9.9, "largest_move_of_the_host_A": 0.5, "guest_Bader_charge_e": -2.23, "above_the_lowest_eV": 0.18}}], "at_the_boundary": [{"form": "interstitial, 0.8 Å from the plane", "such_places_per_nm2": 2.18, "r²SCAN": {"nearest_site_of_the_clean_cell_A": 1.36, "guest_to_neighbours_A": {"Si": [1.7, 1.71, 1.72]}, "guest_Voronoi_volume_A3": 12.9, "largest_move_of_the_host_A": 0.4, "guest_Bader_charge_e": -2.39, "segregation_energy_eV": -1.97}}, {"form": "interstitial, 0.8 Å from the plane", "such_places_per_nm2": 2.18, "r²SCAN": {"nearest_site_of_the_clean_cell_A": 1.22, "guest_to_neighbours_A": {"Si": [1.77, 1.79, 1.83], "Ni": [2.02]}, "guest_Voronoi_volume_A3": 10.2, "largest_move_of_the_host_A": 0.64, "guest_Bader_charge_e": -2.26, "segregation_energy_eV": -1.81}}, {"form": "interstitial, 1.2 Å from the plane", "such_places_per_nm2": 2.18, "r²SCAN": {"nearest_site_of_the_clean_cell_A": 1.35, "guest_to_neighbours_A": {"Si": [1.7, 1.71, 1.72]}, "guest_Voronoi_volume_A3": 11.9, "largest_move_of_the_host_A": 0.43, "guest_Bader_charge_e": -2.39, "segregation_energy_eV": -1.8}}, {"form": "interstitial, 1.9 Å from the plane", "such_places_per_nm2": 2.18, "r²SCAN": {"nearest_site_of_the_clean_cell_A": 1.45, "guest_to_neighbours_A": {"Si": [1.71, 1.71], "Ni": [1.91]}, "guest_Voronoi_volume_A3": 13.8, "largest_move_of_the_host_A": 0.47, "guest_Bader_charge_e": -2.07, "segregation_energy_eV": -1.63}}, {"form": "interstitial, 0.8 Å from the plane", "such_places_per_nm2": 2.18, "r²SCAN": {"nearest_site_of_the_clean_cell_A": 1.12, "guest_to_neighbours_A": {"Si": [1.72, 1.72, 1.73]}, "guest_Voronoi_volume_A3": 12.9, "largest_move_of_the_host_A": 0.66, "guest_Bader_charge_e": -2.38, "segregation_energy_eV": -1.61}}, {"form": "interstitial, 0.8 Å from the plane", "such_places_per_nm2": 2.18, "r²SCAN": {"nearest_site_of_the_clean_cell_A": 1.52, "guest_to_neighbours_A": {"Si": [1.74, 1.75, 1.86], "Ni": [1.97]}, "guest_Voronoi_volume_A3": 10.7, "largest_move_of_the_host_A": 0.45, "guest_Bader_charge_e": -2.29, "segregation_energy_eV": -1.38}}], "lowest_form": {"segregation_energy_eV": {"r²SCAN": -1.97, "PBEsol": -1.76, "RPBE": -1.78}, "agreement": "The methods agree on the sign. In r²SCAN, PBEsol and RPBE the boundary binds the guest. They span 0.21 eV, or 11% of the largest."}, "cohesion": {"method": "The cell is parted at the weakest cut that was found for the clean boundary (others may be as weak) by 13 Å of vacuum, with a dipole correction, and relaxed. The change in the work of separation is the guest's energy on the faces less that in its lowest form at the boundary (Rice and Wang's measure), so a positive one strengthens it and a negative one embrittles it. This is ideal brittle parting, with no plasticity, and it matters only as far as the guest gathers there. r²SCAN relaxed 6 of the potential's forms on the faces.", "lab_check": "Too few measurements could be compared to pass or fail our changes to cohesion in conducting compounds. r²SCAN had the right sign for 0 of 2 guests that mechanical tests find to strengthen NiAl's boundaries, or for 2 of 2 with the guest left where the cut finds it. No other compound was checked.", "doubts": ["Some of these results are doubtful; see the notes after them."], "with_the_guest_in_its_lowest_form_on_or_just_under_either_face": {"form": "added, 0.7 Å beneath the outermost plane of a face that ends in Si, though open to the vacuum", "r²SCAN": {"guest_to_neighbours_A": {"Si": [1.76, 1.78, 1.8]}, "largest_move_of_the_host_A": 2.12, "guest_Bader_charge_e": -2.32, "change_in_work_function_eV": 0.02, "segregation_energy_eV": -2.77}, "change_in_work_of_separation_eV_per_guest": {"r²SCAN": -0.8, "PBEsol": -1.01, "RPBE": -0.6}, "at_this_coverage": {"r²SCAN": {"J_m2": -0.14, "percent_of_the_clean_work": -5.8}}, "agreement": "The methods agree on the sign. In r²SCAN, PBEsol and RPBE it lowers the work of separation of the boundary. They span 0.41 eV, or 41% of the largest."}, "with_the_guest_left_where_that_cut_finds_it": {"form": "added, 0.3 Å beyond the outermost plane of a face that ends in Ni", "r²SCAN": {"guest_to_neighbours_A": {"Si": [1.69, 1.69]}, "largest_move_of_the_host_A": 0.1, "guest_Bader_charge_e": -2.08, "change_in_work_function_eV": 0.28, "segregation_energy_eV": -1.67}, "change_in_work_of_separation_eV_per_guest": {"r²SCAN": 0.29, "PBEsol": 0.21, "RPBE": 0.16}, "at_this_coverage": {"r²SCAN": {"J_m2": 0.05, "percent_of_the_clean_work": 2.1}}, "agreement": "The methods agree on the sign. In r²SCAN, PBEsol and RPBE it raises the work of this parting, which isn't the easiest. They span 0.13 eV, or 45% of the largest."}, "notes_on_the_results": {"doubts": ["A form that counts on the faces moves three or more of the host's atoms by over 0.6 Å in this narrow cell, so its energy may depend on the coverage. ", "So its faces are metastable, and the value of a guest that disturbs them is unsure by up to about 0.9 eV."]}}, "structure": {"about": "The lowest form at the boundary, relaxed in r²SCAN, in Å, from the guest outwards. The boundary is normal to z.", "cell": [[5.386, 8.516, 0.0], [-5.386, 8.516, 0.0], [0.0, 0.0, 24.56]], "atoms": "N 0.00 0.00 0.00; Si 0.60 1.11 -1.14; Si 0.67 -1.55 -0.21; Si -1.52 0.18 0.79; Ni 1.96 -0.66 -1.98; Si -2.49 1.27 -1.02; Si -2.49 -1.77 0.00; Si 0.43 2.43 1.99; Ni -1.13 0.91 2.83; Ni 1.65 2.77 -0.07; Ni 1.62 -2.15 1.83; Ni -0.86 -3.06 -1.11; Si 3.07 1.15 -1.01; Ni -0.93 1.97 -2.64; Si 3.06 -1.72 -0.02; Si 0.45 0.25 -3.51; Si 0.29 -0.92 3.42; Si 0.48 -2.26 -2.73; Si 0.17 -3.92 0.70; Si -2.51 2.59 1.95; Si 0.46 3.67 -1.84; Ni -3.63 -0.60 -1.89; Si -2.23 -2.24 -2.71; Si -2.24 0.25 -3.51; Si 2.89 2.58 1.95; Si 4.29 0.14 0.78; Si -2.48 -0.94 3.52; Ni -2.24 -3.96 0.70; Si 0.30 4.56 0.64; Si 2.92 -0.94 3.49; Si -2.32 3.72 -1.62; Si 0.33 -3.58 3.02; Ni -0.89 -1.41 -4.43; Ni -3.90 -2.12 1.89; Si 0.22 1.56 4.57; Si 3.21 0.24 -3.60; Si 3.23 -2.31 -2.79; Ni -2.19 4.51 0.67; Si 0.41 -4.82 -1.85; Si 0.44 2.84 -4.32; Si -2.45 -3.56 2.90; Ni 4.31 0.91 2.82; Ni 1.60 3.27 3.87; Ni -1.08 -2.65 4.51; Si -2.42 1.58 4.58; Si 2.98 -3.61 2.89; Si -2.27 -4.80 -1.66; Ni 1.60 -0.14 5.33; Ni 1.78 1.14 -5.18; Ni -0.82 5.42 -1.13; Ni 1.83 -4.00 -3.51; Si -2.24 2.83 -4.33; Si 2.96 1.57 4.54; Si 0.24 4.88 2.99; Ni 1.47 -5.71 -0.01; Ni 1.83 4.53 -3.52; Si 3.14 2.84 -4.33; Si 0.48 -3.11 -5.22; Si -4.96 0.26 -3.55; Si 0.45 -0.56 -6.12; Si 0.41 -6.05 2.03; Ni -3.59 1.12 -5.18; Si 0.27 -1.80 6.17; Si -2.24 -3.11 -5.23; Si -2.24 -0.56 -6.11; Ni -3.78 -0.14 5.37; Ni 1.61 -5.25 3.89; Si 0.46 6.24 -2.77; Ni -1.10 2.46 6.31; Si 3.13 -3.12 -5.25; Si -2.43 -1.80 6.18; Si 0.25 4.15 5.49; Si 3.13 -0.56 -6.13; Si 0.24 -4.36 5.49; Si 2.94 -1.80 6.17; Si 0.48 7.06 -0.12; Si 0.28 0.76 7.05; Ni -0.88 3.70 -6.01; Ni -0.92 -6.55 -2.68; Si 0.42 1.98 -6.86; Si 0.46 -5.68 -4.33; Si -2.41 4.17 5.45; Si -2.41 -4.35 5.43; Si -2.22 2.00 -6.82; Ni -1.09 5.86 4.53; Ni 1.79 -2.22 -6.94; Si 0.39 -7.44 -0.98; Si -2.46 0.76 7.07; Si 0.51 5.39 -5.26; Si 2.92 0.75 7.05; Ni -0.88 -4.81 -6.00; Si 3.16 2.01 -6.82; Ni -0.90 0.28 -7.79; Si -4.90 -0.56 -6.15; Ni -1.08 -0.94 7.85; Ni 1.62 -3.48 7.12; Ni -3.56 -2.23 -6.96; Si 0.25 -6.95 4.57; Si 0.27 7.59 3.52; Ni -0.85 7.08 -4.51; Si 0.27 3.33 7.96; Si 0.43 -3.93 -7.75; Ni -1.10 -6.06 6.28; Ni 1.64 5.03 7.12; Si 0.48 -1.44 -8.80; Si -2.22 -3.94 -7.72; Si -2.42 3.33 7.98; Ni 4.30 -0.94 7.84; Ni 4.49 0.29 -7.79; Si 0.44 4.58 -7.75; Ni 1.59 1.64 8.77; Ni 1.80 2.88 -8.42; Si 0.27 6.70 6.18; Si 2.97 3.33 7.97; Si 0.27 -2.60 8.77; Si -2.27 -1.44 -8.82; Si -2.23 4.58 -7.72; Si 3.11 -1.44 -8.81; Si -2.39 -2.61 8.76; Si 0.43 -6.54 -6.85; Si 0.45 1.21 -9.41; Si 0.26 -5.19 7.96; Si 0.26 -0.08 9.56; Si 2.99 -2.62 8.77; Si -2.29 1.23 -9.30; Ni -3.80 1.65 8.78; Si -2.44 -0.07 9.54; Si 3.10 1.23 -9.30; Si 2.95 -0.07 9.54; Ni -0.92 -3.27 -9.49; Ni 1.79 -5.64 -8.41; Si 0.27 -7.76 7.07; Ni -1.03 4.21 9.63; Si 0.27 5.91 8.76; Ni -1.03 -4.31 9.62; Ni 1.84 -0.26 -10.45; Ni 1.62 -1.73 10.41; Si -5.14 -0.08 9.56; Ni -0.92 5.24 -9.49; Si 0.32 2.47 10.65; Si 0.50 3.57 -10.34; Si -2.41 2.51 10.44; Ni -3.55 -0.26 -10.45; Si 2.98 2.50 10.44; Si -2.42 3.70 -10.27; Ni -3.77 -1.73 10.40; Ni -1.14 0.73 11.16; Si 0.49 7.08 -8.80; Si 2.97 3.70 -10.27; Si 0.50 -4.95 -10.34; Ni 0.25 1.61 -11.61; Si -0.86 -2.49 -11.53; Si 0.40 -3.51 11.29; Si 0.45 -7.30 -9.41; Si -2.24 1.59 -11.63; Ni 4.25 0.73 11.16; Si -2.38 -3.41 11.30; Si 3.15 1.59 -11.63; Si 3.01 -3.41 11.30; Si 0.32 -6.04 10.65; Si 0.42 -0.65 12.24; Si 0.40 5.01 11.29; Si -2.46 -0.91 12.16; Si 2.92 -0.91 12.16; Ni 1.84 3.44 12.25; Si -0.86 6.03 -11.53; Si -4.97 -0.65 12.24; Ni 1.84 -5.08 12.25; Ni 0.25 -6.90 -11.61"}, "run_times": ["relaxations with the learned potential PET-MAD, which propose the guest's sites, 4 runs (96 to 168 atoms): 152 to 527 s each on 16 vCPUs (AMD EPYC, Intel Xeon).", "r²SCAN relaxation, 18 runs (96 to 169 atoms): 94 to 419 s each on 8 vCPUs (AMD EPYC, Intel Xeon).", "r²SCAN single point, with a search for lower electronic states, in the DFT code, 3 runs (96 to 97 atoms): 388 to 599 s each on 8 vCPUs (AMD EPYC).", "PBEsol stresses of the perfect crystal, for its lattice, in the DFT code (3 atoms): 6 s on 16 vCPUs (AMD EPYC).", "PBEsol single point, with a search for lower electronic states, in the DFT code, 2 runs (96 to 97 atoms): 231 to 238 s each on 8 vCPUs (AMD EPYC, Intel Xeon).", "RPBE stresses of the perfect crystal, for its lattice, in the DFT code (3 atoms): 6 s on 16 vCPUs (AMD EPYC).", "RPBE single point, with a search for lower electronic states, in the DFT code, 2 runs (96 to 97 atoms): 277 to 299 s each on 8 vCPUs (AMD EPYC).", "r²SCAN single point, with a search for lower electronic states, in the DFT code, 6 runs (168 to 169 atoms): 743 to 919 s each on 16 vCPUs (AMD EPYC).", "r²SCAN single point, with a search for lower electronic states, in the DFT code, 3 runs (169 atoms): 38 to 72 s each on one H100.", "PBEsol single point, with a search for lower electronic states, in the DFT code, 3 runs (169 atoms): 25 to 41 s each on one H100.", "PBEsol single point, with a search for lower electronic states, in the DFT code, 2 runs (168 atoms): 21 to 34 s each on one H200.", "RPBE single point, with a search for lower electronic states, in the DFT code, 3 runs (169 atoms): 25 to 34 s each on one H100.", "RPBE single point, with a search for lower electronic states, in the DFT code, 2 runs (168 atoms): 29 to 33 s each on one H200.", "r²SCAN relaxation, 2 runs (168 atoms): 14 to 18 s each on one H200.", "r²SCAN relaxation, 5 runs (168 to 169 atoms): 246 to 344 s each on 16 vCPUs (AMD EPYC).", "r²SCAN single point, with a search for lower electronic states, in the DFT code (168 atoms): 56 s on one H200.", "r²SCAN relaxation, 5 runs (168 to 169 atoms): 19 to 25 s each on one H100."]}